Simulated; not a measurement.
{"formula": "TiSi", "space_group": "Pnma", "property": "dilute substitutional solute", "of": {"solute": "Ru"}, "method": {"name": "r²SCAN supercell, relaxed in a fixed cell and corrected for its strain", "program": "dft", "known_error": "In pure non-magnetic metals, plain r²SCAN missed 22 measured heats of solution by 0.13 eV on average and up to 0.5, 32 changes of volume by 0.6 Å³ and up to 3.8, with transition metals' the worst, and 18 bindings with a vacancy by 0.07 eV and up to 0.2, and all three heats at saturation were 0.3 to 0.7 eV too high; no compound was checked."}, "notes": ["One atom of Ru took the place of one of Ti or Si in a supercell of 64 atoms that repeats every 10.0 Å, and the atoms were relaxed in the fixed cell. Each of two unlike sites was calculated.", "No site between the atoms was calculated. Each relaxation kept its starting symmetry, so a lower form with less would have been missed. Zero-point motion and the entropy of vibrations are left out."], "structure": {"cell": {"a": 6.508, "b": 3.631, "c": 4.99}, "sites": [["Ti", "4c", 0.1759, 0.25, 0.1284], ["Si", "4c", 0.044, 0.25, 0.6448]], "relaxed_in": "r²SCAN", "starting_structure": "a calculated one from the Materials Project"}, "values": {"replaces": "Ti", "heat_of_solution_from_its_element_eV": -0.03, "chemical_potential_of_the_replaced_atom_for_that_heat_from_its_element_eV": -1.54, "heat_of_solution_at_saturation_eV": 1.36, "change_of_volume_Å3_per_solute_atom": -3.3}, "ground_state": {"method": "r²SCAN", "program": "dft", "energy_above_hull_meV_per_atom": 0, "magnetic_order": "none"}, "notes_on_the_results": {"notes": ["Its heat of solution on Ti is −0.03 eV, counted from hcp Ru (space group P6_3/mmc), so dissolving it gives off heat. That is for the growth of the host that favours the solute most, with a chemical potential, counted from the element at 0 K, of −1.54 eV for Ti, in equilibrium with solid TiSi₂ from the Materials Project. It would be 0.98 eV on Si, in the growth that favours each. At saturation the heat on Ti is 1.36 eV, with chemical potentials, counted from the elements at 0 K, of −1.18 eV for Ru and −1.33 eV for Ti, in equilibrium with solid RuSi₂ from the Materials Project and solid TiRuSi from the Materials Project. The higher that is, the less dissolves.", "Relaxing moves the nearest atoms: 7 Si by 0.04 Å inwards on average. By the cell's stress and the host's bulk modulus, each atom of Ru would shrink the crystal by 3.3 Å³, or 23% of a mean atom's volume. The Ru has next to no moment."]}, "run_times": {"this_property": ["Choice of a supercell: 2 s on 16 vCPUs (Intel Xeon).", "r²SCAN single point, 3 runs (8 atoms, 1,152 k-points): 18 to 19 s each on 4 vCPUs (AMD EPYC), summing to 55 s.", "r²SCAN single point, 4 runs (64 atoms): from 81 s (3×3×3 k-mesh, spin-polarised) to 2.7 min (144 k-points) on 16 vCPUs (AMD EPYC), summing to 8.2 min.", "r²SCAN relaxation in a fixed cell, 4 runs (64 atoms, 3×3×3 k-mesh): from 43 s (4 steps) to 65 s (6 steps) on 16 vCPUs (AMD EPYC), summing to 3.5 min.", "Together these used 3.2 vCPU-hours.", "Its runs, timed or not, include those on the perfect crystal, but not any shared ones behind its elements' energies and its competing phases."]}}